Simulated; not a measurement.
{"material": "A free film of rock salt (Fm-3m) AlN with (110) faces, 10 layers of cations thick, in a 2×2 cell, at its crystal's own lattice, with 5 × (H2O taken up) on each face of the cell", "series": ["A free film of a compound in the phase rock salt (Fm-3m) with (110) faces, 10 layers of cations thick, in a 2×2 cell, at its crystal's own lattice, with 5 × (H2O taken up) on each face of the cell. What changes is the compound.", "A free film of rock salt (Fm-3m) AlN with (110) faces, 10 layers of cations thick, in a 2×2 cell, at its crystal's own lattice, with n × (H2O taken up) on each face of the cell. What changes is the number n.", "A free film of rock salt (Fm-3m) AlN with (110) faces, 10 layers of cations thick, in a 2×2 cell, at its crystal's own lattice, with both faces ended alike. What changes is the ending."], "method": "Plane-wave PAW DFT in VASP 6.6.1, with static nuclei and a 600 eV cutoff, on a neutral periodic film of Al40N40H20O10 with 14 Å of vacuum and a dipole correction. It was cut from the crystal's r²SCAN+rVV10 structure (indexed on a cell of 4.030, 4.030 and 4.030 Å at 90.0°, 90.0° and 90.0°), with a face of 5.699 × 8.060 Å at 90.0°. Energies are on a 3×1 k-mesh that is shifted off Γ. Levels are on a 3×2 one with Γ, which can miss a band's edge, and so are HSE06's energies, as differences from r²SCAN+rVV10's. One-shot HSE06 is HSE06's energy and levels on r²SCAN+rVV10's orbitals, without self-consistency. There is no vibrational energy, substrate or electrode. The learned potential PET-MAD, with an electrostatic term of ours, relaxed 1333 arrangements of a face on 1 cut of the crystal, with the inside held, and then 48 whole films. It also relaxed 4 starts made from the forms that like films take at another thickness or strain, in a smaller cell or in a like compound. With steps from PET-MAD, r²SCAN+rVV10 relaxed 4 structures, and this is the lowest that keeps the phase. The others ended +0.00, +0.00 and +0.30 eV from it. No larger cell was searched, and no other phase unless this film or a like one fell into it. Its cations were cut only as they can be in the face's smallest cell. Every atom was free, with no symmetry. The other functionals' values are single points on that structure and on its crystal's. By our own marks, a film keeps its phase if at most a twentieth of its middle layers' bonds break, as few are new, and as vectors they lie within 0.35 Å of the crystal's on average. A bond that moves by over 1.2 Å counts as broken.", "known_errors": ["r²SCAN+rVV10's adsorption energies of water, with no vibrations, against 10 heats measured on oxides' powders: 39% off on average (our mark is 25%), and 10 are too large in size; the changes between them are 59% off (mark 50%), and 26 of 33 go the right way. This missed our marks.", "r²SCAN+rVV10's adsorption energies of water and ammonia, with no vibrations, against 6 from thermal desorption off single faces of TiO2 and MgO: 24% off on average (our mark is 25%), and 5 are too large in size; the changes between them are 40% off (mark 50%), and 6 of 6 go the right way. This met our marks.", "r²SCAN+rVV10's surface energies with water, against 7 measured on powders: 62% off on average (our mark is 25%), and 0 are too large in size; the changes between them are 92% off (mark 50%), and 13 of 17 go the right way. This missed our marks.", "The crystals' ionisation energies in HSE06, one-shot or self-consistent, against 9 from photoemission on oxides and GaN: 7% off on average (our mark is 10%), and 3 are too large in size; the changes between them are 71% off (mark 50%), and 24 of 27 go the right way. This missed our marks.", "A search with twice the effort, from another seed, found a lower form, by over 0.02 J/m², in 3 of 34 films with an ending or moved ions that keep their phase. The largest gain was 0.09 J/m², or 8% of their mean surface energy.", "The records give the forms so found, but a film with no such start may have missed as much.", "With hydrogen on the faces, the levels depend on which of several nearly tied arrangements is lowest. In 33 of our first 94 watered films with several forms, those within 0.1 eV of each other differed by over 0.5 eV in the vacuum's step, and by up to 1.9 eV, or 30% of an ionisation energy.", "In PBEsol, Quantum ESPRESSO's energies for each area differ from VASP's by 1.1% on average, in 82 of our bare films.", "On average over the 39 of our bare AlN films that had both, one-shot HSE06 differs from self-consistent HSE06 by 0.2% in the energy for each area, +0.12 eV (+1.9%) in the ionisation energy and +0.01 eV (+0.3%) in the gap."], "doubts": ["Some of these results are doubtful; see the notes after them."], "thickness_at_the_crystal's_density_nm": 1.42, "r²SCAN+rVV10_phase": "Of the 144 bonds that its middle has as cut, it has broken 0, and it has made 0 new. As vectors they lie 0.01 Å from the crystal's. The coordination there is 6.0. So it keeps its phase.", "energies": {"about": "The film's energy over that of its crystal and the gases, for the area of its two faces, so it's their mean. The cell takes up 10 H2O, as free molecules at 0 K.", "surface_energy_J_per_m2": {"r²SCAN+rVV10": -2.729, "r²SCAN": -2.773, "PBEsol": -2.45, "LDA": -2.921, "one-shot HSE06": -2.41}, "the_compound's_usual_phase": "wurtzite (P6₃mc)", "the_film's_energy_over_that_phase's_crystal_and_the_gases_meV_per_cation": {"r²SCAN+rVV10": -102.1, "r²SCAN": -66.5, "PBEsol": -144.0, "LDA": -230.6, "one-shot HSE06": -31.1}, "its_own_crystal's_part_of_that_meV_per_cation": {"r²SCAN+rVV10": 289.1, "r²SCAN": 331.0, "PBEsol": 207.2, "LDA": 188.1, "one-shot HSE06": 314.4}, "coverage": "10.89 × (H2O taken up) per nm²", "energy_of_the_change_from_the_bare_film_eV": {"for": "each (H2O taken up)", "r²SCAN+rVV10": -3.753, "r²SCAN": -3.625, "PBEsol": -3.369, "LDA": -3.734, "one-shot HSE06": -3.405, "methods_agree_on_the_sign": "yes"}}, "r²SCAN+rVV10_stress": {"about": "The film's stress beyond its crystal's, as the mean of its two faces. It's positive where a face would shrink, and x is along the cell's first axis.", "surface_stress_N_per_m": {"xx": -1.9, "yy": 3.27, "xy": -0.01}}, "levels_eV": {"the_top's_vacuum_over_the_bottom's": {"r²SCAN+rVV10": 0.0, "r²SCAN": 0.0, "PBEsol": 0.0, "LDA": 0.0}, "about_the_edges": "Against the vacuum beside each face. The film's own edges are its last filled and first empty levels, wherever in the film they lie. The crystal's edges are those of the bulk, placed by the mean potential at the middle layers' cations, so they leave out surface states and confinement.", "the_film's_own_edges": {"r²SCAN+rVV10": {"top": {"ionisation_energy": 2.98, "electron_affinity": 0.63}, "bottom": {"ionisation_energy": 2.98, "electron_affinity": 0.63}, "gap": 2.35}, "one-shot HSE06": {"top": {"ionisation_energy": 3.54, "electron_affinity": 0.71}, "bottom": {"ionisation_energy": 3.54, "electron_affinity": 0.71}, "gap": 2.82}}, "the_crystal's_edges": {"r²SCAN+rVV10": {"top": {"ionisation_energy": 2.94, "electron_affinity": -2.62}, "bottom": {"ionisation_energy": 2.94, "electron_affinity": -2.62}, "gap": 5.56}, "one-shot HSE06": {"top": {"ionisation_energy": 3.49, "electron_affinity": -2.49}, "bottom": {"ionisation_energy": 3.49, "electron_affinity": -2.49}, "gap": 5.98}}, "change_in_the_crystal's_ionisation_energy_from_the_bare_film_as_the_faces'_mean": {"r²SCAN+rVV10": -2.57, "one-shot HSE06": -2.58, "methods_agree_on_the_sign": "yes"}}, "r²SCAN+rVV10_structure": {"about": "Coordinations are Hoppe's effective ones, with their weighted bond lengths. An anion's charge is Bader's, with its hydrogens'. A face's anions are those down to 1.2 Å under its outer layer of cations.", "space_group_within_0.05_A": "P1", "its_cut_leaves_two_like_faces": true, "the_crystal": {"coordination": 6.0, "bond_A": 2.015, "bader_charge_e": 2.47, "anions": ["4 N on 6 cations at 2.01 Å, -2.47 e"]}, "layers_of_cations_from_the_top": {"coordination": [5.8, 5.9, 6.0, 6.0, 6.0, 6.0, 6.0, 6.0, 5.9, 5.8], "bond_A": [1.975, 1.975, 2.018, 2.014, 2.015, 2.015, 2.014, 2.018, 1.975, 1.975], "bader_charge_e": [2.49, 2.48, 2.47, 2.47, 2.47, 2.47, 2.47, 2.47, 2.48, 2.49]}, "spacings_between_them_A": [1.441, 1.424, 1.428, 1.423, 1.427, 1.423, 1.428, 1.423, 1.442], "their_changes_from_the_crystal's_percent": [1.2, -0.1, 0.2, -0.1, 0.1, -0.1, 0.2, -0.1, 1.2], "each_face's_anions_and_any_foreign_ones_inside": {"top": ["1 NH on 4 cations at 2.01 Å, -1.63 e", "2 NH2 on 2 cations at 1.95 Å, -0.81 e", "1 NH3 on 0 cations, +0.02 e", "3 O on 4 cations at 1.95 Å, -1.70 e", "2 OH on 2 cations at 1.88 Å, -0.87 e"], "bottom": ["1 NH on 4 cations at 2.01 Å, -1.64 e", "2 NH2 on 2 cations at 1.95 Å, -0.81 e", "1 NH3 on 0 cations, +0.02 e", "3 O on 4 cations at 1.95 Å, -1.70 e", "2 OH on 2 cations at 1.88 Å, -0.87 e"]}, "cell_A": [[5.699, 0.0, 0.0], [0.0, 8.06, 0.0], [0.0, 0.0, 34.7]], "fractional_positions": {"H": "0.6583 0.7700 0.7988; 0.9295 0.7261 0.7889; 0.7785 0.8454 0.7595; 0.2497 0.9126 0.7422; 0.7495 0.5644 0.7418; 0.2484 0.3950 0.7418; 0.2503 0.5969 0.7411; 0.2455 0.1147 0.7398; 0.7546 0.1298 0.7309; 0.5282 0.7495 0.7119; 0.2784 0.4995 0.2885; 0.5047 0.8796 0.2694; 0.9956 0.8647 0.2606; 0.0004 0.3471 0.2593; 0.9983 0.1452 0.2585; 0.4995 0.3142 0.2585; 0.9999 0.6626 0.2582; 0.5304 0.5949 0.2408; 0.6831 0.4747 0.2118; 0.4134 0.5201 0.2012", "N": "0.7691 0.7425 0.7769; 0.2510 0.4948 0.7240; 0.2504 0.0099 0.7236; 0.5054 0.7532 0.6829; 0.2507 0.4986 0.6446; 0.7539 0.4974 0.6445; 0.7538 0.0027 0.6441; 0.2508 0.0020 0.6441; 0.5022 0.7498 0.6038; 0.0021 0.7498 0.6029; 0.5021 0.2503 0.6021; 0.0024 0.2503 0.6019; 0.7520 0.5007 0.5619; 0.7520 0.9995 0.5619; 0.2525 0.9994 0.5619; 0.2525 0.5007 0.5618; 0.5022 0.7499 0.5209; 0.0023 0.7499 0.5207; 0.5022 0.2502 0.5205; 0.0023 0.2502 0.5205; 0.7522 0.9999 0.4798; 0.2523 0.9999 0.4798; 0.7522 0.5001 0.4797; 0.2523 0.5001 0.4795; 0.5020 0.7494 0.4386; 0.0025 0.7493 0.4385; 0.5020 0.2507 0.4384; 0.0025 0.2507 0.4384; 0.7524 0.0002 0.3984; 0.2521 0.0002 0.3982; 0.7521 0.4998 0.3974; 0.2522 0.4998 0.3965; 0.5038 0.7526 0.3562; 0.0008 0.7520 0.3562; 0.5038 0.2474 0.3558; 0.0006 0.2486 0.3557; 0.2554 0.5032 0.3174; 0.0004 0.7599 0.2767; 0.0008 0.2449 0.2763; 0.5216 0.4921 0.2234", "O": "0.7514 0.0176 0.7211; 0.7513 0.4840 0.7207; 0.0020 0.7534 0.6808; 0.0034 0.2496 0.6792; 0.5005 0.2496 0.6790; 0.2505 0.9996 0.3214; 0.7533 0.9995 0.3211; 0.7519 0.5034 0.3196; 0.5011 0.2340 0.2797; 0.5014 0.7675 0.2793", "Al": "0.9992 0.4933 0.6863; 0.5034 0.4907 0.6856; 0.0015 0.0020 0.6852; 0.5008 0.0072 0.6847; 0.2508 0.7494 0.6453; 0.7546 0.7497 0.6449; 0.2505 0.2503 0.6427; 0.7537 0.2499 0.6427; 0.5022 0.5008 0.6030; 0.0024 0.5006 0.6029; 0.5022 0.9992 0.6029; 0.0024 0.9995 0.6027; 0.2519 0.7498 0.5621; 0.7526 0.7498 0.5620; 0.7521 0.2504 0.5614; 0.2524 0.2503 0.5614; 0.5023 0.9996 0.5208; 0.0023 0.9996 0.5208; 0.5024 0.5005 0.5207; 0.0022 0.5005 0.5206; 0.7523 0.7495 0.4797; 0.2521 0.7495 0.4797; 0.7522 0.2505 0.4795; 0.2522 0.2506 0.4795; 0.5021 0.0001 0.4389; 0.0024 0.0001 0.4389; 0.5026 0.5000 0.4383; 0.0018 0.5000 0.4383; 0.7524 0.7495 0.3976; 0.2521 0.7491 0.3975; 0.7524 0.2506 0.3974; 0.2522 0.2509 0.3973; 0.5036 0.9998 0.3576; 0.0004 0.0002 0.3576; 0.5047 0.4997 0.3554; 0.0008 0.4994 0.3550; 0.2508 0.7572 0.3156; 0.7515 0.7520 0.3151; 0.2532 0.2406 0.3147; 0.7491 0.2432 0.3141"}}, "notes_on_the_results": {"doubts": ["Some of its molecules are on no cation, and can turn at little cost, so its levels and the vacuum's step are those of just one of many nearly tied arrangements."]}, "run_times": ["a crystal's r²SCAN+rVV10 relaxation in VASP, with steps from PET-MAD, 2 runs (2 to 4 atoms): 84 to 162 s each on 8 vCPUs (AMD EPYC).", "a search of the faces with the learned potential PET-MAD, 5 runs (20 to 110 atoms): 117 to 1,351 s each on 16 vCPUs (AMD EPYC).", "a film's r²SCAN+rVV10 relaxation in VASP, with steps from PET-MAD (20 atoms): 278 s on 16 vCPUs (AMD EPYC).", "a film's r²SCAN+rVV10 relaxation in VASP, with steps from PET-MAD, 4 runs (110 atoms): 825 to 1,358 s each on 32 vCPUs (AMD EPYC, Intel Xeon).", "relaxations with the learned potential PET-MAD, 4 runs (20 to 110 atoms): 31 to 59 s each on 8 vCPUs (AMD EPYC, Intel Xeon).", "a film's single points in VASP, in r²SCAN+rVV10, r²SCAN, PBEsol and the LDA, with Bader's charges by critic2 (110 atoms): 1,644 s on 32 vCPUs (Intel Xeon).", "a film's one-shot HSE06 single point in VASP, after one in r²SCAN+rVV10 (110 atoms): 994 s on 32 vCPUs (AMD EPYC).", "a crystal's single points in VASP, in r²SCAN+rVV10, r²SCAN, PBEsol and the LDA, with Bader's charges by critic2, 4 runs (2 to 8 atoms): 77 to 229 s each on 8 vCPUs (AMD EPYC).", "a crystal's one-shot HSE06 single point in VASP, after one in r²SCAN+rVV10, 4 runs (2 to 8 atoms): 55 to 192 s each on 8 vCPUs (AMD EPYC).", "a film's single points in VASP, in r²SCAN+rVV10, r²SCAN, PBEsol and the LDA, with Bader's charges by critic2 (20 atoms): 187 s on 16 vCPUs (Intel Xeon).", "a film's one-shot HSE06 single point in VASP, after one in r²SCAN+rVV10 (20 atoms): 200 s on 16 vCPUs (AMD EPYC).", "a film's HSE06 single point in VASP, after one in r²SCAN+rVV10 (20 atoms): 721 s on 32 vCPUs (AMD EPYC).", "a crystal's HSE06 single point in VASP, after one in r²SCAN+rVV10 (2 atoms): 517 s on 16 vCPUs (AMD EPYC).", "a molecule's r²SCAN+rVV10 relaxation in VASP, and its single points in the other functionals (3 atoms): 457 s on 16 vCPUs (AMD EPYC)."]}